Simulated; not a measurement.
{"property": "core-level binding energies and their shifts (XPS)", "surface": "bare GaAs(110)", "species": "What this step leaves on the surface.", "step": "Dissociative adsorption, on bare GaAs(110): H₂O dissociates at a bond to H", "equation": "H₂O → OH* + H*", "notation": "A star marks what is bound to the surface.", "molecules": ["H₂O, water"], "structure_from": "r²SCAN+rVV10 in our DFT code relaxed it, after a search with a learned potential. In that functional the step's energy is -0.54 eV, where a negative one is downhill. That doesn't show that the step occurs, and the product may have lower forms.", "series": ["Core levels after a step on several surfaces: H₂O dissociates at a bond to H, changing the surface", "Core levels after a step on bare GaAs(110): HY dissociates at a bond to H, changing the molecule HY"], "slab": "The slab was cut from the bulk crystal, with 5 atomic layers and a bare, relaxed back. The lowest 2 are held. Here its cell has 30 Ga, 30 As, O and 2 H in all, on 1.35 nm², which makes 0.74 of the added species per nm².", "definition": "A binding energy is the energy that takes one electron out of that atom's core shell, with the other electrons relaxed and the nuclei held, as in the main line of an X-ray photoelectron spectrum (XPS). It counts from the clean face's vacuum level, with the substrate's own lines held where they are on the clean face, as spectra are aligned in practice. A measured spectrum counts from the sample's Fermi level, and so lies several eV lower, so it's the distances between the lines here, the substrate's included, that compare with one. A shift is this line less the other, so that a positive one is a higher binding energy. Its initial-state part is the change in the depth of the shell's Kohn–Sham level without a hole, and its final-state part is the rest, which is negative where the hole is better screened. Satellites, multiplets and vibrations are left out.", "method": "Plane-wave PAW DFT in VASP 6.6.1, in r²SCAN, HSE06 and PBEsol, all on that one structure, with a cutoff of 450 eV, real-space projectors, Gaussian smearing of 0.05 eV, a shifted 2×2 mesh, and the Coulomb kernel cut off across the vacuum. The PAW files are Ga_d, As_GW, O and H. Each energy is the difference of two self-consistent total energies, with and without the hole (ΔSCF). The hole is spherical and has no spin, and the rest of the core is frozen. The runs have no spin. The electron leaves the slab. Our own classical correction turns the thin slab, with a hole in every cell, into a thick solid with one hole. It treats the hole as a charge in a layered dielectric (after Komsa and Pasquarello, Phys. Rev. Lett. 110, 095505, 2013), whose permittivity is the slab's own answer to a field in r²SCAN. With a hole the bands' fillings are held, with few or no empty bands, so VASP's warnings of too few bands and of their order are expected. The energy is minimised until a step gains under 3 meV, or for at most 16 steps (twice, if those still gain over 30), in PBEsol from the ground state's orbitals, and then in each other functional from the last one's. That aims at the state which grows out of the ground state, though where the hole pulls an empty level down, electrons can drift into it. HSE06 took one point of that mesh, plus r²SCAN's change from there to the whole mesh. Charges are Bader's, from critic2, and count the hole's own. They're only a rough guide to a shift, since a hole makes its atom's basin swell, and the border between two atoms of one element moves easily. So a species' gain of Bader electrons overstates what the hole draws from the slab, most of all where its atom is bonded to the surface. A bond here is a distance within about 0.4 Å of the sum of two covalent radii.", "scale": "The calculation gives only differences, so each functional is made to match one measured line of each element, which no shift depends on: O 1s at 539.9 eV in H2O gas (as given by Ozaki et al., 2016); Ga 2p3/2 at 1116.4 eV from the Fermi level in gallium (as given by the X-Ray Data Booklet), with HSE06 made to match r²SCAN on GaMe3 gas instead; As 3d5/2 at 41.7 eV from the Fermi level in arsenic (as given by the X-Ray Data Booklet), with HSE06 made to match r²SCAN on AsH3 gas instead. ", "known_errors": "Our lab check was on bare and ended faces of Si, Ge, diamond and SiC, small organic molecules on Si and Ge, and bare III–V faces. r²SCAN missed 31 measured shifts between two lines of one element in one sample by 0.12 eV on average, or 25% of their mean size (HSE06 by 0.12 eV and PBEsol by 0.14 eV), and by 0.6 at most, and had the right sign in 24 of the 25 of 0.2 eV or more. It missed 6 distances between lines of unlike elements by 0.17 eV on average, or 0.06% (HSE06 by 0.16 eV and PBEsol by 0.24 eV), and by 0.3 at most. In a change of those from one species or surface to another it missed by 0.23 eV, or 25% of the changes' mean size. That met our own marks. It had no case like this one, with such a species on this sort of substrate, so these values' errors may be larger. The scale of Ga and As is set in a metallic crystal, and carries over to other materials less well. On such scales r²SCAN's binding energies of gases were off from measurements by -0.1 to +0.1 eV for Sn, -1.2 to -0.3 eV for Ti, -1.1 to -0.3 eV for Cr, +0.3 to +0.4 eV for Fe and +0.2 to +0.9 eV for Co (at most 0.3%), and no other element was tested. A distance between such a line and another element's has that error too, and shifts between like compounds should be surer. On the molecules by which we chose the PAW files, r²SCAN's shifts differed on average from those of all-electron PySCF, whose whole core relaxes, by 0.03 eV for O (2%; 8 molecules; 0.05 eV in the final-state part alone), 0.04 eV for Ga (2%; 4 molecules; 0.29 eV in the final-state part alone) and 0.07 eV for As (3%; 3 molecules; 0.03 eV in the final-state part alone). In tests on a few insulators and semiconductors, a line moved by 0.03 eV on average and 0.16 at most with the holes twice as far apart, at the same coverage (21 holes, in PBEsol); by 0.03 eV on average and 0.10 at most with a thicker slab (9 holes, in PBEsol); by 0.01 eV on average and 0.08 at most with a finer k-mesh (15 holes, in PBEsol); by 0.03 eV on average and 0.13 at most with a cutoff of 600 eV and exact projectors (9 holes, in r²SCAN). Between our thin slabs of one compound, the distance of the substrate's own lines from each other varies by up to about 0.4 eV (0.7 in SrTiO₃). No shift of a surface species from a free molecule was checked against measurements, and such a one also has the error of the face's vacuum level. The lines are for this coverage, and include the field of the species in the other cells. In three PBEsol tests outside metals, a quarter of the coverage moved a line by 0.14 to 0.37 eV, or 14 to 27% of the species' change to the vacuum level. A line also depends on its structure: bonds 0.02 Å shorter moved one molecule's Hf 4f by 0.22 eV.", "substrate": {"about": "Its own lines are of a hole on one atom near the clean slab's middle, which is only 4 Å under its outermost atoms, moved by their initial-state shifts to the mean of that element's atoms there.", "binding_energy_eV": {"Ga 2p3/2": {"r²SCAN": 1121.82, "HSE06": 1121.84, "PBEsol": 1121.66}, "As 3d5/2": {"r²SCAN": 45.7, "HSE06": 45.74, "PBEsol": 45.76}}, "electronic_permittivity_in_the_slab's_middle_in_r²SCAN": 12.4, "change_of_the_vacuum_level_from_the_clean_face's_in_r²SCAN_eV": 0.21}, "lines": [{"line": "O 1s", "atom": "O1", "which_is": "O in OH, bonded to H, and to Ga of the surface", "atoms_like_it_with_itself": 1, "bond_lengths_ang": {"H": [0.96], "surface Ga": [1.8]}, "height_over_the_clean_face's_outermost_heavy_atom_ang": 1.3, "binding_energy_eV": {"r²SCAN": 535.15, "HSE06": 535.06, "PBEsol": 535.2}, "shifts": [{"from": "free H2O's O bonded to 2 H", "eV": {"r²SCAN": -4.75, "HSE06": -4.84, "PBEsol": -4.7}, "initial-state_part_in_r²SCAN_eV": -0.83, "final-state_part_in_r²SCAN_eV": -3.92}], "in_r²SCAN": {"bader_charge_without_and_with_the_hole_e": [-1.23, -0.81], "species'_gain_of_bader_electrons_with_the_hole": 0.34, "correction_for_the_hole's_images_already_included_eV": 2.25}}, {"line": "Ga 2p3/2", "atom": "Ga2", "which_is": "surface Ga bonded to 3 As, and to O of the species", "atoms_like_it_with_itself": 1, "bond_lengths_ang": {"As": [2.42, 2.46, 2.57], "species O": [1.8]}, "height_over_the_clean_face's_outermost_heavy_atom_ang": -0.2, "binding_energy_eV": {"r²SCAN": 1121.6, "HSE06": 1121.63, "PBEsol": 1121.46}, "shifts": [{"from": "the substrate's own line", "eV": {"r²SCAN": -0.22, "HSE06": -0.21, "PBEsol": -0.19}, "initial-state_part_in_r²SCAN_eV": -0.74, "final-state_part_in_r²SCAN_eV": 0.52}], "in_r²SCAN": {"bader_charge_without_and_with_the_hole_e": [1.07, 1.11], "correction_for_the_hole's_images_already_included_eV": 2.06}}, {"line": "As 3d5/2", "atom": "As3", "which_is": "surface As bonded to H and 3 Ga", "atoms_like_it_with_itself": 1, "bond_lengths_ang": {"H": [1.51], "Ga": [2.43, 2.46, 2.57]}, "height_over_the_clean_face's_outermost_heavy_atom_ang": -0.4, "binding_energy_eV": {"r²SCAN": 46.29, "HSE06": 46.33, "PBEsol": 46.27}, "shifts": [{"from": "the substrate's own line", "eV": {"r²SCAN": 0.6, "HSE06": 0.59, "PBEsol": 0.51}, "initial-state_part_in_r²SCAN_eV": 0.2, "final-state_part_in_r²SCAN_eV": 0.4}], "in_r²SCAN": {"bader_charge_without_and_with_the_hole_e": [-0.28, -0.37], "correction_for_the_hole's_images_already_included_eV": 2.04}}], "agreement_of_the_functionals": {"shifts_whose_sign_they_agree_on": 3, "shifts_whose_sign_they_disagree_on": 0, "their_mean_span": "0.08 eV, or 4% of the shifts' mean size"}, "clean_face's_top_atoms'_binding_energies_in_r²SCAN_eV": ["As bonded to 3 Ga, 0.0 Å deep: 45.49", "Ga bonded to 3 As, 0.7 Å deep: 1122.11"], "structure": {"about": "In Å, with z along the outward normal. The atoms with lines are numbered, and the rest of the species and the slab's nearest atoms follow.", "cell_ang": [[11.98, 0.0, 0.0], [0.0, 11.295, 0.0], [0.0, 0.0, 20.0]], "atoms": ["O1 0.00 0.00 0.00", "Ga2 0.10 1.01 -1.49", "As3 -2.10 2.32 -1.65", "H -0.59 -0.76 -0.09", "H -2.30 3.28 -0.50", "Ga -4.30 1.36 -1.99", "As 1.87 2.65 -1.26", "Ga -2.13 3.87 -3.57", "As -0.13 -0.36 -3.52", "As -2.13 -3.03 -1.31", "As 1.87 -3.02 -1.30"]}, "run_times": ["the ground state of a slab in VASP, in PBEsol and then r²SCAN, with its answer to a field (63 atoms): 538 s on 16 vCPUs (AMD EPYC).", "the ground state of a slab in VASP, in PBEsol and then r²SCAN and then HSE06 (63 atoms): 739 s on 16 vCPUs (AMD EPYC).", "a core hole of a slab in VASP, in PBEsol and then r²SCAN, 3 runs (63 atoms): 254 to 308 s each on 16 vCPUs (AMD EPYC, Intel Xeon).", "a core hole of a slab in VASP, in PBEsol and then r²SCAN and then HSE06, 3 runs (63 atoms): 496 to 805 s each on 16 vCPUs (AMD EPYC, Intel Xeon)."]}